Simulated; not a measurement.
{"material": "A free film of rock salt (Fm-3m) MgO with (100) faces, 8 layers of cations thick, in a 2×2 cell, at its crystal's own lattice, with 2 × (H2O taken up) on each face of the cell", "series": ["A free film of rock salt (Fm-3m) MgO with (100) faces, 8 layers of cations thick, in a 2×2 cell, at its crystal's own lattice, with n × (H2O taken up) on each face of the cell. What changes is the number n.", "A free film of rock salt (Fm-3m) MgO with (100) faces, 8 layers of cations thick, in a 2×2 cell, at its crystal's own lattice, with both faces ended alike. What changes is the ending.", "A free film of a compound in the phase rock salt (Fm-3m) with (100) faces, 8 layers of cations thick, in a 2×2 cell, at its crystal's own lattice, with 2 × (H2O taken up) on each face of the cell. What changes is the compound."], "method": "Plane-wave PAW DFT in VASP 6.6.1, with static nuclei and a 600 eV cutoff, on a neutral periodic film of Mg32O36H8 with 14 Å of vacuum and a dipole correction. It was cut from the crystal's r²SCAN+rVV10 structure (indexed on a cell of 4.187, 4.187 and 4.187 Å at 90.0°, 90.0° and 90.0°), with a face of 5.921 × 5.921 Å at 90.0°. Energies are on a 2×2 k-mesh that is shifted off Γ. Levels are on a 3×3 one with Γ, which can miss a band's edge, and so are HSE06's energies, as differences from r²SCAN+rVV10's. One-shot HSE06 is HSE06's energy and levels on r²SCAN+rVV10's orbitals, without self-consistency. There is no vibrational energy, substrate or electrode. The learned potential PET-MAD, with an electrostatic term of ours, relaxed 543 arrangements of a face on 1 cut of the crystal, with the inside held, and then 48 whole films. It also relaxed 1 start made from the forms that like films take at another thickness or strain, in a smaller cell or in a like compound. With steps from PET-MAD, r²SCAN+rVV10 relaxed 4 structures, and this is the lowest that keeps the phase. The others ended +0.05, +0.06 and +0.12 eV from it. No larger cell was searched, and no other phase unless this film or a like one fell into it. Its cations were cut only as they can be in the face's smallest cell. Every atom was free, with no symmetry. The other functionals' values are single points on that structure and on its crystal's. By our own marks, a film keeps its phase if at most a twentieth of its middle layers' bonds break, as few are new, and as vectors they lie within 0.35 Å of the crystal's on average. A bond that moves by over 1.2 Å counts as broken.", "known_errors": ["r²SCAN+rVV10's adsorption energies of water, with no vibrations, against 10 heats measured on oxides' powders: 39% off on average (our mark is 25%), and 10 are too large in size; the changes between them are 59% off (mark 50%), and 26 of 33 go the right way. This missed our marks.", "r²SCAN+rVV10's adsorption energies of water and ammonia, with no vibrations, against 6 from thermal desorption off single faces of TiO2 and MgO: 24% off on average (our mark is 25%), and 5 are too large in size; the changes between them are 40% off (mark 50%), and 6 of 6 go the right way. This met our marks.", "r²SCAN+rVV10's surface energies with water, against 7 measured on powders: 62% off on average (our mark is 25%), and 0 are too large in size; the changes between them are 92% off (mark 50%), and 13 of 17 go the right way. This missed our marks.", "The crystals' ionisation energies in HSE06, one-shot or self-consistent, against 9 from photoemission on oxides and GaN: 7% off on average (our mark is 10%), and 3 are too large in size; the changes between them are 71% off (mark 50%), and 24 of 27 go the right way. This missed our marks.", "A search with twice the effort, from another seed, found a lower form, by over 0.02 J/m², in 3 of 34 films with an ending or moved ions that keep their phase. The largest gain was 0.09 J/m², or 8% of their mean surface energy.", "The records give the forms so found, but a film with no such start may have missed as much.", "With hydrogen on the faces, the levels depend on which of several nearly tied arrangements is lowest. In 33 of our first 94 watered films with several forms, those within 0.1 eV of each other differed by over 0.5 eV in the vacuum's step, and by up to 1.9 eV, or 30% of an ionisation energy.", "In PBEsol, Quantum ESPRESSO's energies for each area differ from VASP's by 1.1% on average, in 82 of our bare films.", "On average over the 12 of our bare MgO films that had both, one-shot HSE06 differs from self-consistent HSE06 by 0.3% in the energy for each area, +0.18 eV (+3.1%) in the ionisation energy and +0.05 eV (+1.3%) in the gap."], "thickness_at_the_crystal's_density_nm": 1.67, "r²SCAN+rVV10_phase": "Of the 144 bonds that its middle has as cut, it has broken 0, and it has made 0 new. As vectors they lie 0.01 Å from the crystal's. The coordination there is 6.0. So it keeps its phase.", "energies": {"about": "The film's energy over that of its crystal and the gases, for the area of its two faces, so it's their mean. The cell takes up 4 H2O, as free molecules at 0 K.", "surface_energy_J_per_m2": {"r²SCAN+rVV10": 0.536, "r²SCAN": 0.451, "PBEsol": 0.35, "LDA": 0.272, "one-shot HSE06": 0.472, "spread_as_percent_of_the_main_value": 49}, "the_compound's_usual_phase": "rock salt (Fm-3m)", "the_film's_energy_over_that_phase's_crystal_and_the_gases_meV_per_cation": {"r²SCAN+rVV10": 73.3, "r²SCAN": 61.6, "PBEsol": 47.8, "LDA": 37.3, "one-shot HSE06": 64.6}, "coverage": "5.70 × (H2O taken up) per nm²", "energy_of_the_change_from_the_bare_film_eV": {"for": "each (H2O taken up)", "r²SCAN+rVV10": -0.818, "r²SCAN": -0.707, "PBEsol": -0.712, "LDA": -1.008, "one-shot HSE06": -0.556, "methods_agree_on_the_sign": "yes"}}, "r²SCAN+rVV10_stress": {"about": "The film's stress beyond its crystal's, as the mean of its two faces. It's positive where a face would shrink, and x is along the cell's first axis.", "surface_stress_N_per_m": {"xx": 2.7, "yy": 2.23, "xy": 0.0}}, "levels_eV": {"the_top's_vacuum_over_the_bottom's": {"r²SCAN+rVV10": -0.01, "r²SCAN": -0.01, "PBEsol": -0.01, "LDA": -0.01}, "about_the_edges": "Against the vacuum beside each face. The film's own edges are its last filled and first empty levels, wherever in the film they lie. The crystal's edges are those of the bulk, placed by the mean potential at the middle layers' cations, so they leave out surface states and confinement.", "the_film's_own_edges": {"r²SCAN+rVV10": {"top": {"ionisation_energy": 5.66, "electron_affinity": 1.44}, "bottom": {"ionisation_energy": 5.67, "electron_affinity": 1.45}, "gap": 4.22}, "one-shot HSE06": {"top": {"ionisation_energy": 6.45, "electron_affinity": 1.32}, "bottom": {"ionisation_energy": 6.46, "electron_affinity": 1.33}, "gap": 5.13}}, "the_crystal's_edges": {"r²SCAN+rVV10": {"top": {"ionisation_energy": 5.64, "electron_affinity": -0.11}, "bottom": {"ionisation_energy": 5.65, "electron_affinity": -0.1}, "gap": 5.75}, "one-shot HSE06": {"top": {"ionisation_energy": 6.42, "electron_affinity": -0.18}, "bottom": {"ionisation_energy": 6.43, "electron_affinity": -0.17}, "gap": 6.6}}, "change_in_the_crystal's_ionisation_energy_from_the_bare_film_as_the_faces'_mean": {"r²SCAN+rVV10": 0.18, "one-shot HSE06": 0.18, "methods_agree_on_the_sign": "yes"}}, "r²SCAN+rVV10_structure": {"about": "Coordinations are Hoppe's effective ones, with their weighted bond lengths. An anion's charge is Bader's, with its hydrogens'. A face's anions are those down to 1.2 Å under its outer layer of cations.", "space_group_within_0.05_A": "P1", "its_cut_leaves_two_like_faces": true, "the_crystal": {"coordination": 6.0, "bond_A": 2.093, "bader_charge_e": 1.67, "anions": ["4 O on 6 cations at 2.09 Å, -1.67 e"]}, "layers_of_cations_from_the_top": {"coordination": [5.5, 6.0, 6.0, 6.0, 6.0, 6.0, 6.0, 5.5], "bond_A": [2.101, 2.096, 2.093, 2.093, 2.093, 2.093, 2.096, 2.101], "bader_charge_e": [1.68, 1.67, 1.67, 1.67, 1.67, 1.67, 1.67, 1.68]}, "spacings_between_them_A": [2.083, 2.096, 2.093, 2.092, 2.093, 2.095, 2.083], "their_changes_from_the_crystal's_percent": [-0.5, 0.1, 0.0, -0.1, 0.0, 0.1, -0.5], "each_face's_anions_and_any_foreign_ones_inside": {"top": ["4 O on 5 cations at 2.10 Å, -1.65 e", "2 OH2 on 1 cation at 2.21 Å, -0.05 e"], "bottom": ["4 O on 5 cations at 2.10 Å, -1.65 e", "2 OH2 on 1 cation at 2.21 Å, -0.05 e"]}, "cell_A": [[5.921, 0.0, 0.0], [0.0, 5.921, 0.0], [0.0, 0.0, 33.7]], "fractional_positions": {"H": "0.8260 0.9531 0.7916; 0.3260 0.0488 0.7915; 0.3402 0.8303 0.7675; 0.8401 0.1712 0.7675; 0.0899 0.5789 0.2330; 0.5898 0.9205 0.2328; 0.5751 0.7024 0.2087; 0.0755 0.7954 0.2084", "O": "0.4361 0.9411 0.7819; 0.9360 0.0607 0.7819; 0.2527 0.7449 0.7190; 0.7527 0.2563 0.7190; 0.7530 0.7478 0.7173; 0.2529 0.2534 0.7173; 0.5038 0.0011 0.6557; 0.0038 0.0003 0.6557; 0.0035 0.5007 0.6549; 0.5035 0.5007 0.6549; 0.7536 0.2503 0.5933; 0.2536 0.7511 0.5933; 0.2534 0.2503 0.5933; 0.7535 0.7511 0.5933; 0.5034 0.5007 0.5312; 0.0034 0.5007 0.5312; 0.5034 0.0008 0.5311; 0.0034 0.0007 0.5311; 0.7533 0.7507 0.4691; 0.2534 0.7507 0.4691; 0.2533 0.2507 0.4690; 0.7534 0.2508 0.4690; 0.0033 0.0002 0.4070; 0.5034 0.5011 0.4070; 0.5035 0.0002 0.4069; 0.0035 0.5011 0.4069; 0.2534 0.2506 0.3453; 0.7534 0.2505 0.3453; 0.7537 0.7502 0.3445; 0.2537 0.7510 0.3445; 0.5028 0.4976 0.2830; 0.0029 0.0032 0.2830; 0.0026 0.4947 0.2813; 0.5027 0.0061 0.2812; 0.6854 0.8098 0.2183; 0.1857 0.6887 0.2183", "Mg": "0.0065 0.9965 0.7186; 0.5064 0.0047 0.7186; 0.0038 0.5008 0.7159; 0.5038 0.5004 0.7159; 0.7534 0.7519 0.6556; 0.2534 0.2495 0.6556; 0.7540 0.2498 0.6553; 0.2540 0.7516 0.6553; 0.5035 0.0008 0.5933; 0.0035 0.0006 0.5933; 0.5035 0.5007 0.5932; 0.0035 0.5008 0.5932; 0.7533 0.7508 0.5312; 0.2534 0.2506 0.5312; 0.2534 0.7508 0.5311; 0.7534 0.2506 0.5311; 0.0033 0.5008 0.4691; 0.5033 0.0006 0.4691; 0.5033 0.5008 0.4691; 0.0033 0.0006 0.4691; 0.2533 0.2506 0.4070; 0.7533 0.2507 0.4070; 0.7534 0.7506 0.4069; 0.2534 0.7507 0.4069; 0.5039 0.9996 0.3449; 0.0040 0.5015 0.3449; 0.0033 0.9994 0.3447; 0.5033 0.5017 0.3447; 0.2537 0.2501 0.2843; 0.7537 0.2506 0.2843; 0.7564 0.7463 0.2816; 0.2563 0.7546 0.2816"}}, "run_times": ["a crystal's r²SCAN+rVV10 relaxation in VASP, with steps from PET-MAD (2 atoms): 89 s on 8 vCPUs (AMD EPYC).", "a search of the faces with the learned potential PET-MAD, 5 runs (16 to 76 atoms): 85 to 657 s each on 16 vCPUs (AMD EPYC, Intel Xeon).", "a film's r²SCAN+rVV10 relaxation in VASP, with steps from PET-MAD (16 atoms): 178 s on 16 vCPUs (AMD EPYC).", "a film's r²SCAN+rVV10 relaxation in VASP, with steps from PET-MAD, 4 runs (76 atoms): 319 to 827 s each on 32 vCPUs (AMD EPYC, Intel Xeon).", "relaxations with the learned potential PET-MAD, 2 runs (76 atoms): 32 to 33 s each on 8 vCPUs (AMD EPYC, Intel Xeon).", "a film's single points in VASP, in r²SCAN+rVV10, r²SCAN, PBEsol and the LDA, with Bader's charges by critic2 (76 atoms): 835 s on 32 vCPUs (AMD EPYC).", "a film's one-shot HSE06 single point in VASP, after one in r²SCAN+rVV10 (76 atoms): 755 s on 32 vCPUs (AMD EPYC).", "a crystal's single points in VASP, in r²SCAN+rVV10, r²SCAN, PBEsol and the LDA, with Bader's charges by critic2, 3 runs (2 to 8 atoms): 55 to 168 s each on 8 vCPUs (AMD EPYC).", "a crystal's one-shot HSE06 single point in VASP, after one in r²SCAN+rVV10, 3 runs (2 to 8 atoms): 62 to 173 s each on 8 vCPUs (AMD EPYC).", "a film's single points in VASP, in r²SCAN+rVV10, r²SCAN, PBEsol and the LDA, with Bader's charges by critic2 (16 atoms): 164 s on 16 vCPUs (AMD EPYC).", "a film's one-shot HSE06 single point in VASP, after one in r²SCAN+rVV10 (16 atoms): 203 s on 16 vCPUs (AMD EPYC).", "a molecule's r²SCAN+rVV10 relaxation in VASP, and its single points in the other functionals (3 atoms): 457 s on 16 vCPUs (AMD EPYC)."]}